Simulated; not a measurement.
{"formula": "ZrNbMn", "space_group": "Imma", "property": "magnetic ground state among collinear orders", "method": {"name": "r²SCAN", "program": "dft", "known_error": "On metals of V to Ni other than oxides and halides in our tests, it told rightly whether a magnet has a net moment or is an antiferromagnet in 82 of 96, made strong magnets' net moments 14% too large on average, and gave moments to 13 of 22 that have no magnetic order. Its competing phases and elements may have used any of our builds. Put on one zero, their energies agreed within 0.13 meV per atom in nine of ten, but about one magnetic run in fifty ended in another state."}, "notes": ["The moments are spins alone, and a site's is that within a sphere whose radius is about 0.4 of its atom's shortest bond.", "Plain r²SCAN's moments in the antiferromagnetic metals that we tested were about right where the measured ones are large, but 1 to 2 μB too high where those are about 2 μB or less. Plain r²SCAN also gives moments, small or large, to many metals that have no magnetic order.", "r²SCAN's large moments on Mn made several metals' volumes over 5% too large in our tests."], "caution": "Some of these results are doubtful; see the notes after them.", "structure": {"cell": {"a": 5.295, "b": 5.357, "c": 7.743}, "sites": [["Zr", "4e", 0, 0.25, 0.6232], ["Nb", "4a", 0, 0, 0], ["Mn", "4c", 0.25, 0.25, 0.25]], "relaxed_in": "r²SCAN", "starting_structure": "a calculated one from the Alexandria database"}, "values": {"magnetic_order": "antiferromagnetic", "kind_of_order_is_decided_in_this_method": true, "net_moment_μB_per_formula_unit": 0.0, "site_moments_μB": {"Mn": [3.17, -3.17]}, "list_of_orders": [{"order": "spins opposed in none of the Mn–Mn pairs at 2.75 Å, all at 4.59 Å, none at 5.32 Å and all at 5.35 Å", "energy_meV_per_magnetic_atom": -25}, {"order": "spins opposed in half of the Mn–Mn pairs at 2.75 Å, half at 4.59 Å, none at 5.32 Å and half at 5.35 Å", "energy_meV_per_magnetic_atom": -1.9}, {"order": "parallel spins on Mn with Zr and Nb opposed", "energy_meV_per_magnetic_atom": 0}, {"order": "the ground state's order (spins opposed in all of the Mn–Mn pairs at 2.75 Å, none at 4.59 Å, none at 5.32 Å and all at 5.35 Å)", "energy_meV_per_magnetic_atom": 0.8}]}, "ground_state": {"method": "r²SCAN", "program": "dft", "energy_above_hull_meV_per_atom": 44}, "notes_on_the_results": {"notes": ["By their coarse meshes of k-points, the list's energies can be several meV off.", "Spins are opposed in all of the Mn–Mn pairs at 2.65 Å. The spins form alternating (100) layers, 2.6 Å apart.", "This is the lowest state found from 18 collinear starts. The list's distances and energies, per Mn, are from rougher runs with fewer k-points, on the structure relaxed from parallel spins. With the two compared states relaxed and with the full k-points, this state lies 51 meV per Mn below the state whose large Mn spins are parallel. The order that is lowest in the list ends 13.6 meV per Mn above this one. The list leaves out further states, from +10.0 up.", "This order ends lower than in the list, after a relaxation that strains the crystal by up to 3.6%."]}}